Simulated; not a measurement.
{"material": "amorphous HfO₂ on AlGaAs₂", "family": "amorphous insulators on silicon, germanium and other cubic channels", "design": {"channel": "AlGaAs2", "host": "Hf", "guest": null, "share": 0.3, "nitrogen": 0}, "what": "one periodic stack of amorphous HfO₂ and AlGaAs₂(001), with two interfaces", "formula": "Al24Ga24Hf42As40O96", "method": "A stack is periodic, with two abrupt interfaces on AlGaAs₂(001), and has no native oxide, interlayer, hydrogen or fixed charge. Both of the channel's faces end in Al and Ga. The insulator has just enough extra anions to take the electrons of the faces' cut bonds. The channel is an unstrained, ordered cell of eight atoms, and not a random alloy. The insulator was melted and quenched between the faces by the learned potential PET-MAD, with every mass set to 25 u, under restraints that keep the channel whole, its back bonds free of anions, the anions apart and the film unpolarised. Then r²SCAN relaxed it for up to about eight steps at one k-point, with the channel's inner planes held, and lined up the two sides by the potentials at their atoms. The insulator's edges are medians over 6 cells of the glass alone, which PET-MAD quenched and r²SCAN relaxed. They are from PBE0 with 1/ε∞ of exact exchange, in one snapshot of PET-MAD's zero-point and 300 K vibrations. The channel's edges are HSE06's at r²SCAN's lattice, with the valence edge raised as spin–orbit coupling raises r²SCAN's. The code is our DFT code, but for the channel's lattice and spin–orbit shift and the glass's ε∞, which are VASP's.", "check_against_measurements": {"summary": "This method failed its check, against internal photoemission from one group on 12 channels and photoemission from seven groups on silicon. Between channels, a change in the insulator's conduction edge over the channel's valence edge was 0.68 eV off (root mean square), where 0.5 was allowed and predicting no change gives 0.70. A change of insulator was 0.69 eV off for electrons, against 0.64, and 0.87 for holes, against 0.92. Without silica, both were about twice as far off as predicting no change. Against internal photoemission, the conduction edges of insulators other than silica lay 0.5 eV too low on silicon, on average, and 0.5 eV too high on germanium. Barriers for holes were 0.7 eV too high on average, and Al₂O₃'s and HfO₂'s on silicon 0.9 to 2.3 eV too high. Nine of the alloy channels weren't compared, SiGe among them. The channel's gap, which the barrier for electrons subtracts, is unchecked, as are the density, the permittivity and the bonds.", "properties": {}}, "caveats": ["The potential feels no long-range field, and it sets where the ions near the interface end up, and so the interface's dipole. Melting eight pairs again in r²SCAN moved their mean barriers by up to 0.7 eV, and the standard errors leave that out.", "A stack has a gap if r²SCAN gives it over 0.3 eV at its one k-point. The others are averaged in, and the mean is unsound if they are the majority.", "By our own rule, a cell is partly crystallised if its cations' strongest Bragg peak is over half a perfect crystal's. Glassy ones have 0.15 to 0.4 of it, and some lie between.", "The hybrid's gaps of these glasses can miss those of real films by about 2 eV either way. Silica's is 9.9 eV against a measured 8.9 (Afanas'ev and Stesmans, 2000)."], "this_stack": {"electron_barrier_ev": 1.087, "hole_barrier_ev": 3.408, "r2scan_gap_at_one_k_point_ev": 2.112}, "mean_of_all_stacks": {"electron_barrier_ev": 1.353, "hole_barrier_ev": 3.142, "percent_with_a_gap": 100.0}, "partly_crystallised": false, "strongest_bragg_peak_of_the_cations": 0.327, "mean_atom_of_the_channel_faces": {"bonds_to_insulator_anions": 2.0, "bonds_to_insulator_cations": 0.062, "bonds_along_the_face": 0.0, "share_with_under_four_bonds": 0.062}, "largest_force_left_ev_angstrom": 0.08, "quench_ps": 13.8, "structure_from_learned_potential": {"lattice_angstrom": [[11.347, 0.0, 0.0], [0.0, 11.347, 0.0], [0.0, 0.0, 31.117]], "sites_fractional": [["Al", 0.996, 0.9588, 0.4637], ["Ga", 0.2815, 0.2643, 0.4543], ["Al", 0.9712, 0.468, 0.4651], ["Ga", 0.2646, 0.7585, 0.4482], ["Al", 0.4615, 0.9691, 0.4595], ["Ga", 0.762, 0.2766, 0.4579], ["Al", 0.4786, 0.4829, 0.4587], ["Ga", 0.7828, 0.7811, 0.441], ["As", 0.125, 0.3776, 0.416], ["As", 0.3742, 0.115, 0.4083], ["As", 0.1242, 0.8745, 0.4075], ["As", 0.3726, 0.6123, 0.407], ["As", 0.6261, 0.3834, 0.4102], ["As", 0.8824, 0.1228, 0.4192], ["As", 0.616, 0.8791, 0.4112], ["As", 0.8824, 0.6119, 0.4118], ["Al", 0.0001, 0.2474, 0.3688], ["Ga", 0.2476, 0.0007, 0.3627], ["Al", 0.0013, 0.7452, 0.3645], ["Ga", 0.242, 0.4967, 0.364], ["Al", 0.5026, 0.2492, 0.3659], ["Ga", 0.7527, 0.0079, 0.3679], ["Al", 0.4983, 0.7456, 0.3648], ["Ga", 0.7491, 0.4997, 0.3639], ["As", 0.1246, 0.125, 0.3191], ["As", 0.3754, 0.375, 0.3191], ["As", 0.1246, 0.625, 0.3191], ["As", 0.3754, 0.875, 0.3191], ["As", 0.6246, 0.125, 0.3191], ["As", 0.8754, 0.375, 0.3191], ["As", 0.6246, 0.625, 0.3191], ["As", 0.8754, 0.875, 0.3191], ["Al", 0.0, 0.0, 0.2735], ["Ga", 0.25, 0.25, 0.2735], ["Al", 0.0, 0.5, 0.2735], ["Ga", 0.25, 0.75, 0.2735], ["Al", 0.5, 0.0, 0.2735], ["Ga", 0.75, 0.25, 0.2735], ["Al", 0.5, 0.5, 0.2735], ["Ga", 0.75, 0.75, 0.2735], ["As", 0.1246, 0.375, 0.2279], ["As", 0.3754, 0.125, 0.2279], ["As", 0.1246, 0.875, 0.2279], ["As", 0.3754, 0.625, 0.2279], ["As", 0.6246, 0.375, 0.2279], ["As", 0.8754, 0.125, 0.2279], ["As", 0.6246, 0.875, 0.2279], ["As", 0.8754, 0.625, 0.2279], ["Al", 0.0, 0.25, 0.1823], ["Ga", 0.25, 0.0, 0.1823], ["Al", 0.0, 0.75, 0.1823], ["Ga", 0.25, 0.5, 0.1823], ["Al", 0.5, 0.25, 0.1823], ["Ga", 0.75, 0.0, 0.1823], ["Al", 0.5, 0.75, 0.1823], ["Ga", 0.75, 0.5, 0.1823], ["As", 0.1246, 0.125, 0.1367], ["As", 0.3754, 0.375, 0.1367], ["As", 0.1246, 0.625, 0.1367], ["As", 0.3754, 0.875, 0.1367], ["As", 0.6246, 0.125, 0.1367], ["As", 0.8754, 0.375, 0.1367], ["As", 0.6246, 0.625, 0.1367], ["As", 0.8754, 0.875, 0.1367], ["Al", 0.998, 0.0028, 0.0876], ["Ga", 0.2505, 0.2499, 0.0877], ["Al", 0.0022, 0.4987, 0.0919], ["Ga", 0.2421, 0.7594, 0.0909], ["Al", 0.4913, 0.0103, 0.0909], ["Ga", 0.7504, 0.2488, 0.0904], ["Al", 0.5008, 0.501, 0.0917], ["Ga", 0.7453, 0.758, 0.0911], ["As", 0.118, 0.3747, 0.0417], ["As", 0.3815, 0.1369, 0.0392], ["As", 0.126, 0.8838, 0.0394], ["As", 0.3763, 0.6357, 0.0497], ["As", 0.6242, 0.3757, 0.047], ["As", 0.8714, 0.1272, 0.0413], ["As", 0.6185, 0.8896, 0.0481], ["As", 0.8837, 0.6328, 0.0482], ["Al", 0.9697, 0.2703, 0.993], ["Ga", 0.28, 0.9886, 0.9925], ["Al", 0.0227, 0.7289, 0.9982], ["Ga", 0.2383, 0.5269, 0.0076], ["Al", 0.5266, 0.2502, 0.989], ["Ga", 0.7121, 0.0336, 0.9956], ["Al", 0.4776, 0.7824, 0.0036], ["Ga", 0.7765, 0.4838, 0.008], ["O", 0.3063, 0.9535, 0.7628], ["Hf", 0.2966, 0.9531, 0.6318], ["O", 0.8452, 0.0708, 0.7108], ["O", 0.3237, 0.8069, 0.6736], ["O", 0.1102, 0.6887, 0.5827], ["O", 0.388, 0.8417, 0.4788], ["Hf", 0.3376, 0.3635, 0.8518], ["Hf", 0.5209, 0.1064, 0.715], ["O", 0.3466, 0.1726, 0.7282], ["O", 0.0326, 0.4688, 0.802], ["O", 0.1899, 0.0455, 0.6752], ["O", 0.318, 0.0931, 0.5893], ["O", 0.7948, 0.0283, 0.6235], ["O", 0.4179, 0.3474, 0.476], ["Hf", 0.9721, 0.8155, 0.8943], ["O", 0.1002, 0.7043, 0.8738], ["Hf", 0.6471, 0.6327, 0.6005], ["O", 0.7561, 0.3378, 0.8893], ["O", 0.5595, 0.6823, 0.9711], ["O", 0.1351, 0.6375, 0.9759], ["O", 0.3547, 0.675, 0.901], ["Hf", 0.5808, 0.2769, 0.9026], ["Hf", 0.7681, 0.9583, 0.7559], ["O", 0.9332, 0.7689, 0.9534], ["O", 0.4872, 0.4344, 0.8802], ["O", 0.4179, 0.4622, 0.7949], ["O", 0.7869, 0.7953, 0.7157], ["O", 0.4537, 0.1904, 0.9382], ["O", 0.6723, 0.1364, 0.8734], ["O", 0.7831, 0.7447, 0.6165], ["O", 0.9402, 0.8787, 0.6582], ["O", 0.0302, 0.2006, 0.9497], ["O", 0.8864, 0.5513, 0.7277], ["O", 0.2292, 0.5091, 0.8545], ["Hf", 0.3815, 0.7837, 0.8536], ["O", 0.4707, 0.3525, 0.6462], ["Hf", 0.1558, 0.2266, 0.6824], ["O", 0.6408, 0.9707, 0.7063], ["O", 0.1053, 0.8364, 0.7184], ["O", 0.6524, 0.1706, 0.9718], ["Hf", 0.1493, 0.8493, 0.5485], ["O", 0.684, 0.8676, 0.8104], ["Hf", 0.4207, 0.7195, 0.5316], ["O", 0.2835, 0.5572, 0.6572], ["Hf", 0.8647, 0.5041, 0.7916], ["O", 0.7124, 0.9106, 0.956], ["O", 0.6715, 0.2725, 0.506], ["O", 0.5854, 0.7626, 0.6548], ["Hf", 0.6131, 0.3826, 0.683], ["O", 0.5747, 0.1607, 0.5769], ["O", 0.3843, 0.8745, 0.9767], ["O", 0.3971, 0.3076, 0.5676], ["O", 0.1341, 0.9376, 0.6064], ["O", 0.9368, 0.9113, 0.7582], ["Hf", 0.8087, 0.1847, 0.6584], ["O", 0.5099, 0.7072, 0.8227], ["O", 0.5669, 0.7436, 0.5614], ["Hf", 0.6967, 0.7009, 0.8408], ["Hf", 0.952, 0.7353, 0.7306], ["Hf", 0.3812, 0.3437, 0.7469], ["O", 0.0031, 0.5219, 0.517], ["O", 0.0328, 0.4869, 0.9115], ["Hf", 0.9727, 0.016, 0.6022], ["O", 0.4961, 0.0716, 0.4968], ["O", 0.7055, 0.5178, 0.654], ["Hf", 0.9594, 0.729, 0.6156], ["Hf", 0.3568, 0.102, 0.8936], ["O", 0.5459, 0.2853, 0.7344], ["Hf", 0.8156, 0.22, 0.8403], ["Hf", 0.8546, 0.427, 0.5582], ["Hf", 0.2042, 0.2233, 0.5666], ["O", 0.2554, 0.2769, 0.6346], ["O", 0.2455, 0.2539, 0.8895], ["O", 0.9185, 0.5455, 0.6035], ["Hf", 0.0207, 0.0012, 0.7076], ["O", 0.045, 0.1499, 0.5719], ["Hf", 0.1221, 0.612, 0.8123], ["O", 0.4377, 0.0462, 0.6602], ["Hf", 0.0925, 0.1353, 0.8977], ["Hf", 0.719, 0.7455, 0.9424], ["Hf", 0.2669, 0.8005, 0.7411], ["Hf", 0.1801, 0.5775, 0.9143], ["Hf", 0.4574, 0.1872, 0.6184], ["O", 0.3177, 0.8417, 0.5731], ["O", 0.9787, 0.2066, 0.8566], ["O", 0.3338, 0.5748, 0.5592], ["O", 0.8012, 0.7935, 0.8828], ["Hf", 0.4826, 0.5496, 0.9316], ["O", 0.8433, 0.3216, 0.6115], ["O", 0.8021, 0.3454, 0.798], ["O", 0.8788, 0.8665, 0.4729], ["O", 0.8224, 0.5648, 0.8555], ["O", 0.1684, 0.6242, 0.7467], ["O", 0.2255, 0.2173, 0.5058], ["O", 0.5493, 0.3928, 0.9559], ["Hf", 0.1582, 0.5644, 0.5439], ["O", 0.7123, 0.5141, 0.5587], ["O", 0.8705, 0.371, 0.4892], ["O", 0.4907, 0.5984, 0.4939], ["O", 0.771, 0.5709, 0.9527], ["O", 0.0994, 0.1326, 0.7445], ["O", 0.4632, 0.216, 0.8555], ["O", 0.2075, 0.7081, 0.5041], ["O", 0.0131, 0.6401, 0.6721], ["O", 0.624, 0.1944, 0.6654], ["O", 0.2319, 0.3761, 0.7159], ["O", 0.3138, 0.5005, 0.9512], ["Hf", 0.1476, 0.5226, 0.6939], ["O", 0.9953, 0.1395, 0.6581], ["O", 0.4519, 0.9504, 0.865], ["Hf", 0.4424, 0.6721, 0.6719], ["O", 0.2291, 0.0661, 0.8444], ["O", 0.9624, 0.8597, 0.5692], ["Hf", 0.5165, 0.5906, 0.7723], ["O", 0.1812, 0.4104, 0.5742], ["O", 0.2631, 0.748, 0.8083], ["O", 0.0412, 0.3862, 0.6745], ["O", 0.6887, 0.5953, 0.7863], ["O", 0.5032, 0.5091, 0.7128], ["O", 0.7665, 0.0816, 0.8022], ["Hf", 0.2419, 0.1061, 0.7817], ["Hf", 0.8796, 0.4721, 0.6652], ["Hf", 0.8612, 0.4658, 0.9126], ["O", 0.2378, 0.0435, 0.936], ["O", 0.4272, 0.7095, 0.7373], ["O", 0.0161, 0.9746, 0.8921], ["O", 0.1019, 0.9597, 0.504], ["O", 0.5368, 0.0605, 0.7772], ["O", 0.8745, 0.3826, 0.9746], ["Hf", 0.7338, 0.8742, 0.6605], ["O", 0.487, 0.5699, 0.6203], ["O", 0.6105, 0.669, 0.8951], ["Hf", 0.5155, 0.2253, 0.5214], ["Hf", 0.3511, 0.4469, 0.6063], ["Hf", 0.6016, 0.0198, 0.8321], ["O", 0.2893, 0.2777, 0.7975], ["O", 0.7888, 0.3357, 0.6946], ["O", 0.9631, 0.6887, 0.7931]]}, "structure_after_r2scan": {"lattice_angstrom": [[11.347, 0.0, 0.0], [0.0, 11.347, 0.0], [0.0, 0.0, 31.117]], "sites_fractional": [["Al", 0.998, 0.956, 0.464], ["Ga", 0.282, 0.2609, 0.4552], ["Al", 0.9715, 0.4663, 0.4658], ["Ga", 0.2669, 0.7552, 0.4486], ["Al", 0.4635, 0.9656, 0.4589], ["Ga", 0.7638, 0.2726, 0.4584], ["Al", 0.4808, 0.4789, 0.4584], ["Ga", 0.7825, 0.7789, 0.4425], ["As", 0.1266, 0.3765, 0.4171], ["As", 0.3736, 0.1131, 0.4087], ["As", 0.1265, 0.8719, 0.4083], ["As", 0.3737, 0.61, 0.4075], ["As", 0.6281, 0.3797, 0.4107], ["As", 0.8838, 0.1208, 0.4199], ["As", 0.6179, 0.8768, 0.4113], ["As", 0.8815, 0.6108, 0.4128], ["Al", 0.0002, 0.247, 0.3689], ["Ga", 0.2469, 0.9996, 0.3627], ["Al", 0.0011, 0.7445, 0.3648], ["Ga", 0.2419, 0.4959, 0.3641], ["Al", 0.5018, 0.2478, 0.366], ["Ga", 0.7535, 0.007, 0.3678], ["Al", 0.4985, 0.7451, 0.3648], ["Ga", 0.7488, 0.4992, 0.364], ["As", 0.1246, 0.125, 0.3191], ["As", 0.3754, 0.375, 0.3191], ["As", 0.1246, 0.625, 0.3191], ["As", 0.3754, 0.875, 0.3191], ["As", 0.6246, 0.125, 0.3191], ["As", 0.8754, 0.375, 0.3191], ["As", 0.6246, 0.625, 0.3191], ["As", 0.8754, 0.875, 0.3191], ["Al", 0.0, 0.0, 0.2735], ["Ga", 0.25, 0.25, 0.2735], ["Al", 0.0, 0.5, 0.2735], ["Ga", 0.25, 0.75, 0.2735], ["Al", 0.5, 0.0, 0.2735], ["Ga", 0.75, 0.25, 0.2735], ["Al", 0.5, 0.5, 0.2735], ["Ga", 0.75, 0.75, 0.2735], ["As", 0.1246, 0.375, 0.2279], ["As", 0.3754, 0.125, 0.2279], ["As", 0.1246, 0.875, 0.2279], ["As", 0.3754, 0.625, 0.2279], ["As", 0.6246, 0.375, 0.2279], ["As", 0.8754, 0.125, 0.2279], ["As", 0.6246, 0.875, 0.2279], ["As", 0.8754, 0.625, 0.2279], ["Al", 0.0, 0.25, 0.1823], ["Ga", 0.25, 0.0, 0.1823], ["Al", 0.0, 0.75, 0.1823], ["Ga", 0.25, 0.5, 0.1823], ["Al", 0.5, 0.25, 0.1823], ["Ga", 0.75, 0.0, 0.1823], ["Al", 0.5, 0.75, 0.1823], ["Ga", 0.75, 0.5, 0.1823], ["As", 0.1246, 0.125, 0.1367], ["As", 0.3754, 0.375, 0.1367], ["As", 0.1246, 0.625, 0.1367], ["As", 0.3754, 0.875, 0.1367], ["As", 0.6246, 0.125, 0.1367], ["As", 0.8754, 0.375, 0.1367], ["As", 0.6246, 0.625, 0.1367], ["As", 0.8754, 0.875, 0.1367], ["Al", 0.9982, 0.0012, 0.0873], ["Ga", 0.2506, 0.2493, 0.0884], ["Al", 0.0028, 0.4975, 0.0912], ["Ga", 0.243, 0.7578, 0.0911], ["Al", 0.4921, 0.0087, 0.091], ["Ga", 0.7523, 0.2468, 0.0908], ["Al", 0.5019, 0.4997, 0.0918], ["Ga", 0.746, 0.7572, 0.0911], ["As", 0.1192, 0.3712, 0.0411], ["As", 0.3798, 0.1345, 0.0396], ["As", 0.1251, 0.8786, 0.039], ["As", 0.3784, 0.6351, 0.0496], ["As", 0.6245, 0.3718, 0.0472], ["As", 0.8714, 0.1253, 0.0402], ["As", 0.6186, 0.8875, 0.0476], ["As", 0.8819, 0.6304, 0.0472], ["Al", 0.9728, 0.2666, 0.9917], ["Ga", 0.2787, 0.9831, 0.9936], ["Al", 0.0237, 0.7219, 0.9973], ["Ga", 0.2419, 0.5233, 0.0081], ["Al", 0.5246, 0.2471, 0.9904], ["Ga", 0.7126, 0.0301, 0.9948], ["Al", 0.4791, 0.7789, 0.0026], ["Ga", 0.7753, 0.4795, 0.0074], ["O", 0.3088, 0.9369, 0.7591], ["Hf", 0.2988, 0.9432, 0.6318], ["O", 0.8494, 0.0599, 0.7123], ["O", 0.324, 0.794, 0.6731], ["O", 0.1113, 0.6787, 0.5831], ["O", 0.3909, 0.8379, 0.4793], ["Hf", 0.3462, 0.3544, 0.8517], ["Hf", 0.5189, 0.0964, 0.7153], ["O", 0.3415, 0.1736, 0.7216], ["O", 0.0319, 0.46, 0.8048], ["O", 0.1941, 0.0329, 0.6755], ["O", 0.319, 0.086, 0.5905], ["O", 0.7983, 0.0201, 0.6257], ["O", 0.4193, 0.3439, 0.477], ["Hf", 0.9749, 0.8055, 0.8928], ["O", 0.1053, 0.6928, 0.8747], ["Hf", 0.6512, 0.626, 0.6017], ["O", 0.7615, 0.3275, 0.8895], ["O", 0.5611, 0.6779, 0.9704], ["O", 0.1376, 0.6308, 0.9758], ["O", 0.3584, 0.6634, 0.8997], ["Hf", 0.5918, 0.2582, 0.9066], ["Hf", 0.7713, 0.9511, 0.7586], ["O", 0.9358, 0.7593, 0.9518], ["O", 0.4922, 0.4182, 0.8817], ["O", 0.4236, 0.4557, 0.7959], ["O", 0.7901, 0.7889, 0.7175], ["O", 0.4497, 0.1855, 0.9404], ["O", 0.6827, 0.1215, 0.8751], ["O", 0.7855, 0.7388, 0.619], ["O", 0.9438, 0.8704, 0.6597], ["O", 0.0287, 0.1984, 0.9469], ["O", 0.8876, 0.5447, 0.7292], ["O", 0.2335, 0.4936, 0.855], ["Hf", 0.3822, 0.7757, 0.8536], ["O", 0.4763, 0.3436, 0.6459], ["Hf", 0.1696, 0.2153, 0.6855], ["O", 0.6407, 0.9635, 0.7112], ["O", 0.1052, 0.8258, 0.7197], ["O", 0.6512, 0.1691, 0.9692], ["Hf", 0.1497, 0.8406, 0.5488], ["O", 0.6761, 0.8729, 0.8113], ["Hf", 0.4244, 0.714, 0.5316], ["O", 0.2876, 0.5454, 0.658], ["Hf", 0.8655, 0.4992, 0.7934], ["O", 0.7156, 0.9046, 0.9565], ["O", 0.6745, 0.2674, 0.507], ["O", 0.5883, 0.755, 0.6573], ["Hf", 0.6175, 0.3704, 0.6832], ["O", 0.5767, 0.151, 0.5764], ["O", 0.3868, 0.8741, 0.9764], ["O", 0.4002, 0.2988, 0.5683], ["O", 0.1358, 0.9274, 0.6071], ["O", 0.9393, 0.9037, 0.7613], ["Hf", 0.8158, 0.1763, 0.6602], ["O", 0.5102, 0.7015, 0.8217], ["O", 0.5687, 0.7361, 0.5632], ["Hf", 0.6957, 0.7022, 0.8404], ["Hf", 0.9544, 0.7259, 0.7322], ["Hf", 0.3883, 0.3396, 0.7462], ["O", 0.0053, 0.5149, 0.5186], ["O", 0.0348, 0.4776, 0.9115], ["Hf", 0.9761, 0.0078, 0.6035], ["O", 0.4966, 0.0686, 0.4962], ["O", 0.708, 0.5086, 0.6553], ["Hf", 0.9622, 0.7214, 0.6168], ["Hf", 0.358, 0.091, 0.8962], ["O", 0.5497, 0.2723, 0.7347], ["Hf", 0.8136, 0.2113, 0.8395], ["Hf", 0.8579, 0.4204, 0.5586], ["Hf", 0.2063, 0.2174, 0.5677], ["O", 0.2591, 0.2704, 0.6359], ["O", 0.2504, 0.2424, 0.8878], ["O", 0.9194, 0.5388, 0.6046], ["Hf", 0.0265, 0.993, 0.7101], ["O", 0.0475, 0.1431, 0.5741], ["Hf", 0.1248, 0.6012, 0.8135], ["O", 0.4426, 0.0339, 0.66], ["Hf", 0.0939, 0.1271, 0.8964], ["Hf", 0.7212, 0.7406, 0.9415], ["Hf", 0.2672, 0.784, 0.7402], ["Hf", 0.1838, 0.566, 0.9148], ["Hf", 0.4619, 0.1776, 0.6183], ["O", 0.3192, 0.8344, 0.5736], ["O", 0.9759, 0.1848, 0.8538], ["O", 0.3378, 0.5701, 0.5604], ["O", 0.803, 0.7902, 0.8818], ["Hf", 0.4872, 0.5403, 0.9316], ["O", 0.8464, 0.3144, 0.6125], ["O", 0.8008, 0.3424, 0.7995], ["O", 0.8798, 0.8654, 0.4735], ["O", 0.823, 0.5607, 0.8566], ["O", 0.1669, 0.6126, 0.7474], ["O", 0.2254, 0.2143, 0.507], ["O", 0.5539, 0.3869, 0.9574], ["Hf", 0.1633, 0.5575, 0.5438], ["O", 0.7161, 0.5085, 0.5597], ["O", 0.8714, 0.3682, 0.4895], ["O", 0.4934, 0.5926, 0.4946], ["O", 0.7704, 0.5655, 0.9516], ["O", 0.1139, 0.1173, 0.7472], ["O", 0.4786, 0.1918, 0.8578], ["O", 0.2098, 0.7016, 0.5046], ["O", 0.0142, 0.631, 0.6732], ["O", 0.6288, 0.1841, 0.6657], ["O", 0.2326, 0.372, 0.7194], ["O", 0.3193, 0.4933, 0.9523], ["Hf", 0.1497, 0.5124, 0.6939], ["O", 0.001, 0.1289, 0.6605], ["O", 0.4535, 0.9401, 0.8667], ["Hf", 0.4452, 0.6628, 0.672], ["O", 0.238, 0.0539, 0.8438], ["O", 0.9638, 0.8513, 0.5706], ["Hf", 0.5219, 0.5825, 0.7725], ["O", 0.1856, 0.4043, 0.5753], ["O", 0.2649, 0.7378, 0.8081], ["O", 0.0433, 0.3779, 0.6759], ["O", 0.693, 0.5938, 0.7867], ["O", 0.5067, 0.4942, 0.7142], ["O", 0.7382, 0.0917, 0.7965], ["Hf", 0.2642, 0.0916, 0.7818], ["Hf", 0.883, 0.4639, 0.6661], ["Hf", 0.863, 0.4594, 0.9126], ["O", 0.2347, 0.0375, 0.9371], ["O", 0.4286, 0.6956, 0.7371], ["O", 0.0251, 0.9626, 0.8935], ["O", 0.1011, 0.9536, 0.5056], ["O", 0.4908, 0.066, 0.7792], ["O", 0.8744, 0.3779, 0.9747], ["Hf", 0.7376, 0.8679, 0.6627], ["O", 0.4922, 0.5607, 0.6209], ["O", 0.6115, 0.6648, 0.894], ["Hf", 0.5176, 0.2207, 0.521], ["Hf", 0.3555, 0.4393, 0.6066], ["Hf", 0.5852, 0.0315, 0.8311], ["O", 0.3123, 0.2629, 0.7976], ["O", 0.7937, 0.3265, 0.6959], ["O", 0.9669, 0.6821, 0.7952]]}, "definitions": "The barrier for holes is the channel's valence edge less the insulator's, and that for electrons is the insulator's conduction edge less the channel's. By our own rule, the glass's valence edge passes over one filled level for every 20 anions, which in oxides usually puts it 0.2 to 0.7 eV under the highest, and with nitrogen can put it further. Its conduction edge passes over up to as many empty levels that are spread over fewer than ten atoms.", "run_times": ["r²SCAN and HSE06 on the channel's crystal in our DFT code (8 atoms): 41 s on 16 vCPUs (AMD EPYC).", "melt, quench and vibrations of the glass with PET-MAD, 6 runs (99 atoms): 858 to 1,550 s each on 4 vCPUs (AMD EPYC, Intel Xeon).", "r²SCAN relaxation of the glass in our DFT code, 6 runs (99 atoms): 121 to 575 s each on 16 vCPUs (AMD EPYC, Intel Xeon).", "levels of the glass in our DFT code, once with HSE06 and twice with dielectric-dependent PBE0, 6 runs (99 atoms): 457 to 883 s each on 16 vCPUs (AMD EPYC, Intel Xeon).", "melt and quench of the insulator on the channel with PET-MAD, 10 runs (226 atoms): 554 to 1,288 s each on 16 vCPUs (AMD EPYC, Intel Xeon).", "r²SCAN relaxation of the stack in our DFT code, 10 runs (226 atoms): 260 to 471 s each on 16 vCPUs (AMD EPYC, Intel Xeon)."]}